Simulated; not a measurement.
{"step": "RhCp(CO)2* + O* → RhCp(CO)* + CO2*", "abbreviations": {"Cp": "cyclopentadienyl, C5H5"}, "face": "Rh(100)", "about": "Part of a network of reactions for the thermal atomic layer deposition of Rh on itself. The slab was cut from the crystal at rev-vdW-DF2's lattice (a = 3.811 Å), and is 7.6 Å thick, with its lowest 60% of atoms held. In rev-vdW-DF2 its surface energy is 14% above that of the lowest face that was tried, (111). In rev-vdW-DF2's tests of this slab with Cl, CO and an adatom, a finer k-mesh than the energies' moved an energy of adsorption by up to 0.01 eV (0.6%), a wider cell (where the site was the same) by 0.007 eV (0.4%), and more held layers by 0.02 eV (1.1%), where the percentages are of those energies' mean size.", "method": "Plane-wave PAW DFT in our DFT code. rev-vdW-DF2 made the structures and vibrations, from starts that learned potentials proposed, and r²SCAN+rVV10, optB88-vdW and RPBE are single points on those structures. optB88-vdW is close kin to rev-vdW-DF2, so their agreement shows little, and RPBE has no dispersion, so it binds large fragments too weakly. A star marks what is adsorbed. Each fragment is alone in its cell on a clean face, where a film that grows is crowded and rough. Energies are electronic, with no zero-point energy unless they say so. The slab is Rh125, with its lowest 75 atoms held, in a cell of 1.82 nm² by 25 Å, with a dipole correction. Its k-mesh is 2×2 shifted for structures and 3×3 shifted for energies, which are extrapolated from a Gaussian smearing of 0.2 eV. Each energy had a search for lower electronic states. rev-vdW-DF2's also tested for a magnet, and the other methods have spin only where it found one. Wavenumbers are with the slab held still, so by the reduced mass the stretch of a bond to one of its atoms is too low, by up to about half where that atom is much the lighter. Reactants and products are each at their lowest found, and apart, from runs that aren't among those timed here. For a metal complex that any cycle doses, a whole silane, H2, O2, O3 and N2O, that is only among the forms in which it lands from the gas. Atoms count as bonded within 1.22 times the sum of their covalent radii plus 0.1 Å, and hollows of different stacking aren't told apart.", "search": "The learned potential PET-MAD began 36 scans and 80 guesses with the bonds half made, and refined the lowest. Another learned potential climbed from 32 copies of the lowest tops. DFT tried 2 of the lowest paths, and a lower one may exist. Moves between sites and conformers are taken to be faster than the step. One calculator jumped between all these structures, which is the likely cause of any warning on its trajectory's energy.", "known_errors": ["Against 15 barriers of small molecules on Ru, Rh, Ir and NiAl, derived from measurements (three are those of functionals that match molecular beams, one of them RPBE), the mean absolute error was 0.41 eV (46% of the mean size) in rev-vdW-DF2, 0.50 (55%) in r²SCAN+rVV10, 0.35 (39%) in optB88-vdW and 0.16 (18%) in RPBE. On average rev-vdW-DF2 put the 7 from the gas 0.56 eV (77%) too low, the 5 splittings on the surface 0.29 eV (31%) too low and the 3 recombinations 0.28 eV (22%) too high. In rev-vdW-DF2, 29 differences between them of over 0.2 eV (0.87 on average) were 58% off, and 86% had the right sign. So rev-vdW-DF2 missed our pass mark (0.2 eV and 25%, with differences under 50% off and 85% right in sign). RPBE met it. Trends between faces are barely tested. No measured case had a halogen, a precursor or a large ligand, or was on Mo or a silicide.", "In all 26 whole reactions that were checked against tabulated enthalpies (of metal halides, carbonyls and RuO₄), all four methods put the way from the gaseous precursor to the film too far uphill, by a mean 1.6 to 1.9 eV a molecule (47% to 57% of the mean size). Their spread doesn't show this error, and how it's shared among the steps is unknown.", "A random 162 steps were searched again on PET-MAD alone, about three times as hard and from another seed. In rev-vdW-DF2 its top was over 0.1 eV lower (about 14% of a typical barrier) in 24, and that much higher in 11. Only 10 of the lower ones were converged saddles that lead to the products, and those were at most 0.5 eV lower.", "As a test of the program alone, VASP made r²SCAN+rVV10 single points on the same structures for 1099 steps of smaller fragments without spin. Its barriers differed from our DFT code's by a mean 0.004 eV (0.6% of their mean size), and by at most 0.03."], "outcome": "On the lowest proposed path DFT couldn't converge this step's saddle, so the barrier is only an estimate, which may be too high or too low. The top is no stationary point: DFT relaxed it with its reacting coordinates held where PET-MAD's path was highest, and with springs on any other bond within the adsorbate that was about to part. ", "reaction_energy_eV": {"rev-vdW-DF2": 0.29, "r²SCAN+rVV10": 0.18, "optB88-vdW": 0.32, "RPBE": 0.41, "range": "0.23 eV, 77% of their mean size (0.14 eV without RPBE)", "signs": "agree"}, "in_rev-vdW-DF2": {"apart": {"RhCp(CO)2*": "Rh to 4 Rh; C to 1 Rh (×5); C to 2 Rh", "O*": "O to 4 Rh", "RhCp(CO)*": "Rh to 4 Rh; C to 1 Rh (×4); C to 2 Rh", "CO2*": "O to 2 Rh; C to 2 Rh; O to 1 Rh"}, "at_the_top": {"bonds_to_the_slab_Å": {"Rh1–Rh(s)": [2.62, 2.62, 2.74, 2.78], "C2–Rh(s)": [2.15, 2.25], "H3–Rh(s)": [1.86], "C4–Rh(s)": [2.18, 2.49], "H5–Rh(s)": [1.98], "C12–Rh(s)": [2.01], "C14–Rh(s)": [1.99, 2.06], "O16–Rh(s)": [1.93, 1.95]}, "own_bonds_Å": {"C2–H3": 1.17, "C2–C4": 1.51, "C4–H5": 1.15, "Rh1–C6": 2.25, "C4–C6": 1.48, "Rh1–C8": 2.15, "C6–C8": 1.43, "Rh1–C10": 2.3, "C2–C10": 1.48, "C8–C10": 1.42, "Rh1–C12": 1.98, "C12–O13": 1.18, "C14–O15": 1.18}, "bader_charge_e": -1.15, "bader_charges_e": {"Rh1": 0.28, "C2": -0.18, "C4": -0.14, "C6": -0.09, "C8": -0.07, "C10": -0.07, "C12": 0.82, "O13": -1.09, "C14": 0.88, "O15": -1.1, "O16": -0.72}, "work_function_eV": {"clean": 5.37, "with_it": 5.11}, "d_band_centre_of_the_bonded_atoms_when_clean_eV": -1.69, "largest_move_of_a_slab_atom_Å": 0.22, "wavenumbers_cm-1": "39 56 82 107 115 133 159 172 185 186 205 263 269 305 336 346 347 355 386 393 416 474 518 535 740 763 786 809 836 854 885 906 1009 1042 1076 1099 1153 1211 1273 1345 1365 1793 1808 2207 2429 3103 3119 3134", "structure_Å": "Rh1 0.00 0.00 1.95; C2 -0.71 -2.67 1.70; H3 -1.18 -3.73 1.85; C4 0.80 -2.59 1.84; H5 1.34 -3.60 1.93; C6 1.04 -1.70 3.00; H7 2.01 -1.57 3.45; C8 -0.21 -1.35 3.62; H9 -0.34 -0.89 4.59; C10 -1.25 -1.76 2.74; H11 -2.32 -1.65 2.93; C12 -1.19 1.57 2.12; O13 -1.62 2.24 2.99; C14 3.08 1.11 1.56; O15 3.16 0.81 2.70; O16 3.01 3.34 1.31; Rh(s) -1.16 -1.38 0.06; Rh(s) -1.16 1.47 0.12; Rh(s) 1.57 -1.44 0.16; Rh(s) 1.60 1.28 0.14; Rh(s) -1.18 -4.09 0.03; Rh(s) 1.63 -4.09 0.03; Rh(s) 4.30 1.34 0.01; Rh(s) 1.62 4.01 0.12; Rh(s) 4.34 4.08 0.12"}}, "notes": ["Whatever has over nine atoms other than H is in a wider cell than the rest. Each energy is taken against its own cell's clean slab."], "doubts": ["Some of these results are doubtful; see the notes after them."], "notes_on_the_results": {"doubts": ["RhCp(CO)2* has a ring that lies on the slab, and holds its Rh by only one carbon, so it's well on the way to splitting.", "RhCp(CO)* has a ligand that touches its Rh only by another atom than the usual C, which is 2.82 Å away.", "RhCp(CO)* has a ring that lies on the slab, and holds its Rh by only one carbon, so it's well on the way to splitting."]}, "run_times": ["a search for a fragment's poses with the learned potential PET-MAD (140 atoms): 3,087 s on 16 vCPUs (Intel Xeon).", "a search for a step's saddles with the learned potential PET-MAD (141 atoms): 6,544 s on 16 vCPUs (AMD EPYC).", "rev-vdW-DF2 search for a saddle and its ends in our DFT code, with the learned potential PET-MAD choosing the steps (141 atoms): 9,383 s on 16 vCPUs (Intel Xeon).", "rev-vdW-DF2 relaxation of a slab in our DFT code (125 atoms): 209 s on 16 vCPUs (Intel Xeon).", "a run of our DFT code that needed more memory, 2 runs (125 to 141 atoms): 566 to 912 s each on 16 vCPUs (Intel Xeon).", "rev-vdW-DF2 single point on a slab in our DFT code, with a search for lower electronic states, 2 runs (125 to 141 atoms): 394 to 1,073 s each on 32 vCPUs (AMD EPYC, Intel Xeon).", "r²SCAN+rVV10 single point on a slab in our DFT code, with a search for lower electronic states, 2 runs (125 to 141 atoms): 561 to 586 s each on 16 vCPUs (AMD EPYC, Intel Xeon).", "optB88-vdW single point on a slab in our DFT code, with a search for lower electronic states, 2 runs (125 to 141 atoms): 151 to 213 s each on 16 vCPUs (AMD EPYC).", "RPBE single point on a slab in our DFT code, with a search for lower electronic states, 2 runs (125 to 141 atoms): 285 to 493 s each on 16 vCPUs (Intel Xeon).", "rev-vdW-DF2 single point on a slab in our DFT code, with a search for lower electronic states (125 atoms): 210 s on 16 vCPUs (Intel Xeon).", "searches for saddles and their ends with a learned potential, and not DFT (141 atoms): 33 s on one shared H100.", "rev-vdW-DF2 force constants of an adsorbate by finite differences in our DFT code, 3 runs (141 atoms): 1,636 to 1,882 s each on 16 vCPUs (AMD EPYC, Intel Xeon)."]}